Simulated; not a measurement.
{"formula": "La5RhSe4", "space_group": "I4/mmm", "property": "Bader charges", "method": {"name": "r²SCAN+rVV10, with Bader's analysis of the density", "program": "our DFT code", "known_error": "In our tests on over 100 crystals, our DFT code's and VASP's mean charges of an element differed by 0.01 e in the median, and by about 0.3 e at most, in perchlorates, where our DFT code's match a calculation with all the electrons."}, "notes": ["Sites are numbered by element in the order of the structure's list, and are given only where an element's atoms differ by 0.05 e or more.", "A Bader charge is not an oxidation state: in a salt it's usually smaller, and in an alloy it also counts how the atoms share the space.", "Our own script averages the atoms' charges, and gives any maximum of the density on a bond between two like atoms of a non-metal or metalloid to those atoms.", "Electrons between the atoms, as in an electride, count as an atom's unless the density has a maximum there."], "values": {"mean_charges_e": {"La": 1.52, "Rh": -1.73, "Se": -1.47}, "charges_of_unlike_sites_e": {"La1": 1.46, "La2": 1.53, "La3": 1.54, "Se1": -1.43, "Se2": -1.51}, "mean_basin_volumes_Å3": {"La": 23.3, "Rh": 32.0, "Se": 32.5}}, "structure": {"cell": {"a": 4.301, "c": 30.102}, "sites": [["La", "2a", 0, 0, 0], ["La", "4e", 0, 0, 0.2033], ["La", "4e", 0, 0, 0.4078], ["Rh", "2b", 0, 0, 0.5], ["Se", "4e", 0, 0, 0.1018], ["Se", "4e", 0, 0, 0.305]], "relaxed_in": "r²SCAN+rVV10", "starting_structure": "a calculated one from the Alexandria database"}, "ground_state": {"method": "r²SCAN+rVV10", "program": "our DFT code", "energy_above_hull_meV_per_atom": 31, "magnetic_order": "none"}, "run_times": {"this_property": ["Our DFT code, r²SCAN+rVV10 single point with Bader charges (10 atoms, 324 k-points): 45 s on 4 vCPUs (AMD EPYC)."]}}